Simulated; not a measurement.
{"compound": "In(C6H14PSe2)3", "formula": "C18H42InP3Se6", "g_per_mol": 940.1, "ligands_with_charges_guessed_from_their_bond_lengths": {"C6H14PSe2": "CC(C)P(=[Se])([Se-])C(C)C, bound 2 by 1 Se, 1 by 2 Se in the start"}, "crystal": "This packing is hypothetical. The start is the measured structure of Ga(C6H14PSe2)3 (at 100 K, Nguyen et al., 2006, doi:10.1039/b603198f; COD 7101098), with its Ga replaced by In. A real crystal of the compound, if there is one, may pack or join in another way, which would probably make it less volatile. As it's used here, it's in P2_1/c and is made of molecules, with 4 C18H42InP3Se6 in a primitive cell.", "method": "Plane-wave PAW DFT in VASP 6.6.1, at 520 eV, without spin–orbit coupling. rev-vdW-DF2 relaxed the crystal, with its cell and in its starting symmetry unless a mode at Γ proved clearly unstable, and the free molecule. r²SCAN-D4, r²SCAN+rVV10 and, in all but the dearest crystals, PBE0-D4 are single points on those structures. The compound is taken to stay this crystal and to evaporate whole: melting, other crystal forms, the loss of a ligand and decomposition weren't calculated, so a value doesn't show that it can be sublimed. Each molecule is in a cube that keeps it over 9 Å from its images, with a dipole correction. The crystal's k-mesh is 2×1×1 for its energies, in a primitive cell of 8.6×17.2×20.7 Å, and repeats over at least 10.5 Å for its relaxation. PBE0's exact exchange is cut off at 7 Å in both phases. No larger or smaller molecule was tried in the vapour. Its vibrations weren't calculated, so it has no vapour pressure, and the crystal's stability is untested.", "known_errors": ["In a check against measurements, rev-vdW-DF2 met our marks for enthalpies and temperatures, but missed our mark for changes between like compounds. They're mostly halides, carbonyls, cyclopentadienyls and β-diketonates, with no amide or alkoxide. Some vibrations, single points and gases' shapes were redone after its first scores.", "On 69 measured crystals the enthalpy's mean error was 13% in rev-vdW-DF2, 13% in r²SCAN-D4, 19% in r²SCAN+rVV10 and 11% in PBE0-D4, with biases of +8%, +3%, +17% and +3%. Part of that is the measurements', as two of one compound differ by 13% on average, in the 39 that have several. In rev-vdW-DF2 the change between 92 like pairs was off by 14 kJ/mol (81% of its mean size), with the right sign in 40 of the 53 changes of 10 kJ/mol or more.", "On 29, the kelvins at which a measured pressure is reached were off by 8%, 12%, 8% and 12%, in that order of methods, and the pressures by a mean 1.0, 1.6, 1.0 and 1.7 powers of ten. For the 16 metal-organics, hypothetical packings included, log10 of the calculated pressure over the measured one averaged +1.2, +1.9, +0.1 and +2.4, and 9 M(acac)3's entropies of sublimation were 12 to 20% too high, which r²SCAN+rVV10's high enthalpies offset.", "Hypothetical packings were off by 24% in 25 enthalpies and 15% in 6 temperatures, in rev-vdW-DF2. The worst temperature, ZrBr4's, was off by -44%.", "A second DFT program, our DFT code, repeated 44 early crystals' static energies on the same structures. It differed by a mean 1.5% in r²SCAN+rVV10, but was always lower in rev-vdW-DF2: by 4 to 7% for compounds with carbon, and by up to 18% for halides.", "In small crystals, 680 eV (six tested) or finer grids (five) moved the static energies by 0.6% at most. Another 3 Å on the least vacuum and the mesh's least repeat (eleven) moved them by up to 0.3%, or 2% in SbI3. A larger cell for the vibrations moved six crystals' entropies by up to 1.6%, and their lowest optical modes by up to 7%, but in 39 whose first cell had forces of over 0.04 eV/Å it moved the entropy by up to 6%, and in 17 of those a low mode by 10 to 58%. ", "For a random 30 early molecules of over 35 atoms, a longer search of the gas's shapes, from another seed, gained at most 0.6 kJ/mol (0.3% of the static energy). "], "spin": {"net_unpaired_electrons": "0", "about": "No other spin of the crystal's own molecule was calculated."}, "sublimation": [{"change": "In(C6H14PSe2)3, crystal → In(C6H14PSe2)3, gas", "static_energy_kJ_per_mol": {"rev-vdW-DF2": 189.4, "r²SCAN-D4": 156.0, "r²SCAN+rVV10": 180.2, "PBE0-D4": 157.8, "range": "33.4 kJ/mol, 20% of their mean size"}, "enthalpy_at_298_K_kJ_per_mol_guessed_as_2RT_less": {"rev-vdW-DF2": 184.4, "r²SCAN-D4": 151.1, "r²SCAN+rVV10": 175.2, "PBE0-D4": 152.8, "range": "33.3 kJ/mol, 20% of their mean size"}}], "parts_of_the_first_static_energy_kJ_per_mol": {"parting_the_rigid_molecules_in_rev-vdW-DF2": 225.8, "their_relaxing_in_the_gas_in_rev-vdW-DF2": -36.4, "the_D4_term_of_r²SCAN-D4": 120.2, "the_D4_term_of_PBE0-D4": 193.3}, "in_rev-vdW-DF2": {"mean_bonds_Å": {"relaxed_crystal": {"In–Se": 2.665}, "gas": {"In–Se": 2.788}}, "crystal": {"density_g_per_cm3": 2.056, "short_contacts_between_molecules_Å": {"C···H": 2.64, "H···H": 2.2, "Se···H": 2.93, "In···C": 4.37}, "space_group": "P2_1/c", "hall_symbol": "-P 2ybc", "cell_Å_and_degrees": [8.604, 20.733, 17.237, 90.0, 98.93, 90.0], "fractional_sites": "In 0.7586 0.6023 0.7218; Se 0.7318 0.7098 0.8326; Se 0.7597 0.4176 0.7420; Se 0.4581 0.5889 0.7345; Se 0.9629 0.5622 0.8407; Se 0.7909 0.5207 0.6025; Se 0.7995 0.6943 0.6169; P 0.4905 0.6739 0.8150; P 0.9579 0.4538 0.8219; P 0.8149 0.6121 0.5356; C 0.3892 0.7577 0.6919; C 0.1826 0.7207 0.7729; C 0.5382 0.5924 0.9438; C 0.4302 0.7035 0.9660; C 0.8000 0.4390 0.9494; C 0.0012 0.3530 0.9355; C 0.1589 0.3653 0.7602; C 0.2888 0.4512 0.8530; C 0.1396 0.6062 0.5695; C 0.0278 0.6759 0.4542; C 0.6708 0.5606 0.3938; C 0.4971 0.6208 0.4744; C 0.3552 0.7389 0.7735; C 0.4310 0.6472 0.9085; C 0.9593 0.4245 0.9242; C 0.1494 0.4345 0.7898; C 0.0069 0.6142 0.5003; C 0.6591 0.6180 0.4487; H 0.3567 0.7184 0.6495; H 0.5146 0.7690 0.6926; H 0.3201 0.8011 0.6723; H 0.1070 0.7596 0.7446; H 0.1536 0.7136 0.8324; H 0.1519 0.6760 0.7392; H 0.6596 0.6102 0.9608; H 0.5410 0.5527 0.9018; H 0.4957 0.5735 0.9964; H 0.3489 0.7423 0.9427; H 0.5493 0.7241 0.9813; H 0.3936 0.6860 0.0209; H 0.7063 0.4108 0.9137; H 0.7687 0.4904 0.9425; H 0.8052 0.4256 0.0117; H 0.9201 0.3223 0.8957; H 0.9921 0.3393 0.9966; H 0.1220 0.3420 0.9263; H 0.2676 0.3592 0.7345; H 0.0576 0.3536 0.7153; H 0.1632 0.3298 0.8081; H 0.2973 0.4171 0.9024; H 0.2805 0.5005 0.8758; H 0.3990 0.4481 0.8279; H 0.2528 0.6023 0.5478; H 0.1242 0.5630 0.6045; H 0.1452 0.6485 0.6086; H 0.0359 0.7183 0.4934; H 0.1379 0.6723 0.4291; H 0.9313 0.6843 0.4054; H 0.6472 0.5151 0.4231; H 0.7869 0.5568 0.3749; H 0.5810 0.5653 0.3409; H 0.4059 0.6273 0.4223; H 0.4883 0.6605 0.5160; H 0.4721 0.5750 0.5024; H 0.3870 0.7801 0.8140; H 0.3100 0.6286 0.8905; H 0.0513 0.4540 0.9598; H 0.1480 0.4683 0.7399; H 0.0049 0.5717 0.4612; H 0.6829 0.6638 0.4195"}, "gas": {"In(C6H14PSe2)3": {"search": "The learned potential OrbMol-v2 relaxed 40 shaken starts, with any groups turned, and no other isomer tried. DFT relaxed the shape that it has in the crystal's start, and the potential's lowest. The second ended lower, by 23.0 kJ/mol.", "ligand_atoms_at_bonding_distance": "In has 6 Se", "dipole_D": 0.08, "structure_Å": "In 0.000 0.000 0.000; Se -2.722 0.209 -0.567; Se 0.456 -2.515 -1.113; Se 0.158 1.206 -2.509; Se -0.525 -1.579 2.237; Se 2.733 0.372 0.407; Se -0.092 2.315 1.551; P -2.037 1.116 -2.448; P -0.063 -3.254 0.891; P 2.098 2.135 1.555; C -2.288 3.721 -1.475; C -2.389 3.431 -3.989; C -2.143 -1.293 -3.854; C -4.211 0.167 -3.940; C -2.742 -3.680 0.232; C -1.175 -5.648 -0.052; C 0.955 -4.890 2.926; C 2.602 -3.401 1.708; C 2.151 0.773 3.990; C 2.427 3.287 4.089; C 4.384 3.644 0.960; C 2.409 3.869 -0.609; C -2.744 2.825 -2.627; C -2.680 0.139 -3.892; C -1.516 -4.409 0.781; C 1.339 -4.256 1.586; C 2.727 2.010 3.299; C 2.857 3.673 0.840; H -1.197 3.866 -1.505; H -2.546 3.289 -0.498; H -2.773 4.706 -1.562; H -2.790 4.455 -4.051; H -2.801 2.857 -4.832; H -1.295 3.490 -4.110; H -2.513 -1.823 -2.963; H -1.044 -1.314 -3.829; H -2.483 -1.835 -4.750; H -4.615 1.181 -4.073; H -4.633 -0.257 -3.015; H -4.562 -0.447 -4.785; H -2.565 -3.346 -0.802; H -2.993 -2.796 0.836; H -3.607 -4.363 0.235; H -2.063 -6.296 -0.127; H -0.361 -6.246 0.385; H -0.882 -5.356 -1.074; H 1.816 -5.447 3.329; H 0.113 -5.593 2.839; H 0.684 -4.112 3.657; H 2.881 -2.949 0.746; H 3.437 -4.030 2.055; H 2.452 -2.589 2.436; H 2.616 0.657 4.982; H 2.335 -0.141 3.406; H 1.064 0.876 4.126; H 1.342 3.476 4.118; H 2.776 3.167 5.128; H 2.923 4.175 3.670; H 4.806 4.549 0.493; H 4.795 2.769 0.431; H 4.730 3.614 2.003; H 1.313 3.854 -0.702; H 2.815 3.072 -1.250; H 2.782 4.837 -0.980; H -3.837 2.672 -2.552; H -2.261 0.657 -4.774; H -1.708 -4.697 1.832; H 1.509 -5.041 0.826; H 3.819 1.882 3.180; H 2.440 4.489 1.460"}}}, "run_times": ["r²SCAN single point on a molecule, to choose its spin, in VASP (70 atoms): 87 s on 32 vCPUs (AMD EPYC).", "rev-vdW-DF2 relaxation of a crystal and its cell in VASP (280 atoms): 3,411 s on 32 vCPUs (AMD EPYC).", "single points on a crystal, up to r²SCAN+rVV10, in VASP (280 atoms): 1,126 s on 32 vCPUs (AMD EPYC).", "single points on a crystal, up to PBE0, in VASP (280 atoms): 2,823 s on 32 vCPUs (AMD EPYC).", "rev-vdW-DF2 single point on a molecule in its crystal's shape, in VASP (70 atoms): 193 s on 32 vCPUs (AMD EPYC).", "a search of a molecule's shapes, with the learned potential OrbMol-v2 (70 atoms): 125 s on 8 vCPUs (Intel Xeon).", "rev-vdW-DF2 relaxation of a molecule in VASP, 2 runs (70 atoms): 614 to 969 s each on 32 vCPUs (AMD EPYC, Intel Xeon).", "single points on a molecule, up to r²SCAN+rVV10, in VASP (70 atoms): 453 s on 32 vCPUs (AMD EPYC).", "single points on a molecule, up to PBE0, in VASP (70 atoms): 818 s on 32 vCPUs (AMD EPYC)."]}